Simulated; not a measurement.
{"formula": "Y2PdAu", "space_group": "Amm2", "property": "optical response and colour of a metal", "method": {"name": "r²SCAN", "program": "dft", "known_error": "In our tests on 21 metals, its reflectance near 633 nm missed the measured one by 4 percentage points in the median, but by 19 to 28 in copper, TiN and AuAl₂, and in an earlier test by 38 in VN."}, "notes": ["The spectrum is that of independent particles, without local fields or spin–orbit coupling. The free electrons' damping isn't calculated, but taken as 0.1 eV. The transitions between bands are smeared by 0.1 eV, and their lifetimes, which would smooth peaks and dips, are left out.", "A reflectance is a flat surface's at normal incidence, and the colour is that of its mirror reflection in daylight. They and ε are means over polarisations. The film is free-standing and has that mean ε, and the sunlight is AM1.5G. The sphere is far smaller than the wavelength, and a value for a range is a mean over photon energy.", "r²SCAN puts the filled d bands of Au too high, so any transitions from them begin too low, in a true metal by some tenths of an eV.", "The lowest plasmon is taken as the first energy at which ε₁ rises through zero with an ε₂ under 2, or under 5 if that zero is sharp. The strongest peak of energy loss can lie far higher. Over 8 eV ε₁ often grazes zero, so the plasmon can be many eV wide, and another zero could have counted. Its energy hasn't been tested against measurement."], "values": {"unscreened_plasma_energy_of_free_electrons_eV": 4.07, "least_unscreened_plasma_energy_over_polarisations_eV": 3.3, "polarisation_of_plasmon_and_onset": "along a", "lowest_plasmon_eV": 11.95, "interband_onset_eV": null, "reflectance_percent": {"450 nm": 45, "550 nm": 51, "633 nm": 53, "650 nm": 55}, "permittivity_at_633_nm": {"ε1": -4.6, "ε2": 11}, "interband_ε2": {"0.5 eV": 55, "0.75 eV": 61, "1 eV": 35, "1.25 eV": 26, "1.5 eV": 17, "2 eV": 11, "3 eV": 6.3, "5 eV": 5.7}, "plasmonic_quality_−ε1/ε2_at_633_nm": 0.4, "colour_CIELAB": {"L*": 76, "a*": -1, "b*": 5, "C*": 5}, "sunlight_absorbed_by_an_opaque_piece_percent": 39, "daylight_through_a_10_nm_film_percent": 36, "width_of_hyperbolic_range_eV": 0.0, "absorption_of_a_small_sphere_in_water_um2_per_um3": {"400 to 700 nm": 27, "700 to 1350 nm": 6.4}, "mean_interband_ε2_from_800_to_2500_nm": 38}, "structure": {"cell": {"a": 4.624, "b": 3.767, "c": 10.613}, "sites": [["Y", "2a", 0, 0, 0], ["Y", "2b", 0.5, 0, 0.2756], ["Pd", "2a", 0, 0, 0.7244], ["Au", "2b", 0.5, 0, 0.554]], "relaxed_in": "r²SCAN", "starting_structure": "a calculated one from the Open Quantum Materials Database"}, "ground_state": {"method": "r²SCAN", "program": "dft", "energy_above_hull_meV_per_atom": 0, "magnetic_order": "none"}, "notes_on_the_results": {"notes": ["The free electrons' plasma energy is 4.07 eV (4.5 along a, 4.3 along b and 3.3 along c). The plasmon is given for light polarised along a, where the crystal conducts best. That polarisation's ε₁ first rises through zero at 2.43 eV, but with an ε₂ of 6.4 that is too damped to count as a plasmon. The lowest zero that is sharp, or has little loss, is the plasmon at 11.95 eV.", "For light polarised along a, the ε₂ of the transitions between bands is already over 1 at 0.3 eV, the lowest energy that is looked at, so no onset is given. A clear window, in which it stays under 1 just above the plasmon, is looked for only where the plasmon lies under 5 eV.", "At 633 nm, by axis, ε is −1.7 + 7.3i along a, −5.9 + 13i along b and −6.0 + 14i along c. Depending on the polarisation, it reflects 43% along a, 58% along b and 58% along c, a contrast of 15 points.", "The absorption of a small sphere of it in water has no strong, clear peak between 0.5 and 5 eV, but rises to 75 μm² per μm³ by 5 eV. The sphere's plasmon needs ε₁ near −3.5 and a small ε₂.", "From 2.44 eV to 3.54 eV, ε₁ is negative for one polarisation and positive for another, and that is the widest of several such stretches. But to count as hyperbolic it has to be larger in size than ε₂ in both, and no such range is 0.05 eV wide. Within that stretch it comes nearest at 2.94 eV, where ε is 4.2 + 6.5i along a, −3.5 + 5.7i along b and −3.3 + 7.1i along c."]}, "run_times": {"this_property": ["r²SCAN single point with independent-particle optics (4 atoms, 648 k-points, 324-point k-mesh for the optics, 73 bands, k·p interpolation between the k-points): 54 s on 4 vCPUs (Intel Xeon)."]}}